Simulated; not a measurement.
{"formula": "(NH4)2Cu(PO3F)2·2H2O", "space_group": "C2/m", "property": "dielectric response", "method": {"name": "r²SCAN+rVV10 finite displacements for the vibrations and the Born charges, by forces and Berry phases, and HSE06 perturbation theory for the electronic permittivity, at 0 K, in its magnetic order and averaged over that order's domains", "program": "dft", "known_error": "In our tests of this method on magnetic insulators in which HSE06 gave a value, most of them with a U, the electronic permittivity was typically 5% from the measured one (12 crystals, whose mean errors reached 10%), and the static one typically 7% (15, many measured at room temperature, whose mean errors reached 21%), but no tested crystal was molecular or hydrogen-bonded or was made of layers or chains."}, "notes": ["Perturbation theory here doesn't take r²SCAN with spin, so the electronic permittivity is HSE06's, on the same structure.", "Harmonic stretches of bonds to H lie several per cent above the real ones.", "The indices and the reflectance, at normal incidence, hold well below the gap and above the vibrations, and the polarisability is by Clausius and Mossotti's relation. A single permittivity is a mean over directions, and the single index and the reflectance follow from the mean electronic permittivity. The principal indices are listed lowest first, and the birefringence is their spread.", "Tensors have x along a and y in the plane of a and b, and a Born tensor is that of the atom at its site's listed position, with a row for each direction of the field. An element's sites are numbered in the structure's order.", "The listed frequencies are harmonic, at Γ and transverse, with each degenerate set given once, and a negative one is imaginary. Stability away from Γ wasn't calculated.", "The remaining notes are on the crystal's structure and ground state.", "r²SCAN binds monovalent Cu in oxides too weakly against divalent Cu and the metal, by about 0.1 eV for each Cu atom in our test against measurement. So it makes Cu₂O unstable against CuO and Cu, though the real one is stable.", "Without a U, the gap in r²SCAN+rVV10 of a compound with moments on an open d shell can be several times too narrow.", "r²SCAN+rVV10 can choose the wrong magnetic order, or give one to a crystal that really has none."], "caution": "Some of these results are doubtful; see the notes after them.", "structure": {"cell": {"a": 13.264, "b": 5.172, "c": 7.395, "beta": 114.7}, "sites": [["N", "4i", 0.3324, 0, 0.2268], ["H", "4i", 0.2474, 0, 0.1773], ["H", "4i", 0.3688, 0, 0.3815], ["H", "8j", 0.0235, 0.1508, 0.3566], ["H", "8j", 0.1427, 0.3413, 0.8262], ["Cu", "2a", 0, 0, 0], ["P", "4i", 0.3672, 0, 0.7745], ["O", "4i", 0.0219, 0, 0.7058], ["O", "4i", 0.4289, 0, 0.6431], ["O", "8j", 0.1202, 0.2575, 0.1021], ["F", "4i", 0.2391, 0, 0.627]], "relaxed_in": "r²SCAN+rVV10", "starting_structure": "a measured one from the Crystallography Open Database"}, "values": {"static_permittivity": null, "electronic_permittivity": 2.35, "ionic_permittivity": null, "refractive_index": 1.53, "principal_refractive_indices": [1.503, 1.525, 1.574], "birefringence": 0.072, "reflectance_below_the_gap": 0.044, "electronic_polarisability_Å3_per_formula_unit": 17.1, "static_permittivity_tensor": null, "electronic_permittivity_tensor": [[2.27, 0, -0.02], [0, 2.48, 0], [-0.02, 0, 2.32]], "born_charges_e": [{"site": "N", "mean": -0.65, "tensor": [[-0.69, 0, 0.08], [0, -0.41, 0], [0.03, 0, -0.86]]}, {"site": "H1", "mean": 0.54, "tensor": [[0.84, 0, 0.19], [0, 0.52, 0], [0.16, 0, 0.26]]}, {"site": "H2", "mean": 0.61, "tensor": [[0.28, 0, -0.12], [0, 0.25, 0], [-0.03, 0, 1.3]]}, {"site": "H3", "mean": 0.54, "tensor": [[0.4, 0.21, -0.06], [0.18, 0.84, 0.03], [-0.09, -0.02, 0.38]]}, {"site": "H4", "mean": 0.42, "tensor": [[0.46, 0.12, -0.13], [0.08, 0.4, -0.03], [-0.11, -0.06, 0.4]]}, {"site": "Cu", "mean": 2.04, "tensor": [[1.68, 0, 0.16], [0, 2.58, 0], [0.24, 0, 1.87]]}, {"site": "P", "mean": 3.35, "tensor": [[2.81, 0, 0.09], [0, 3.91, 0], [-0.4, 0, 3.34]]}, {"site": "O1", "mean": -1.06, "tensor": [[-0.85, 0, 0.21], [0, -1.35, 0], [0.3, 0, -0.99]]}, {"site": "O2", "mean": -1.58, "tensor": [[-1.46, 0, 0.48], [0, -1.5, 0], [0.55, 0, -1.79]]}, {"site": "O3", "mean": -1.58, "tensor": [[-1.14, -0.05, -0.03], [-0.01, -2.24, -0.65], [0.1, -0.52, -1.36]]}, {"site": "F", "mean": -0.99, "tensor": [[-1.21, 0, -0.58], [0, -0.7, 0], [-0.52, 0, -1.05]]}], "infrared_active_frequencies_cm-1": [-127, 21, 107, 156, 162, 164, 183, 195, 196, 223, 250, 263, 270, 286, 388, 441, 457, 512, 518, 530, 562, 641, 783, 787, 1010, 1085, 1137, 1446, 1450, 1489, 1626, 1691, 1729, 3096, 3305, 3434, 3458, 3536, 3573], "permittivity_that_each_adds": null, "other_optical_frequencies_cm-1": [-106, -71, 63, 69, 110, 126, 150, 169, 183, 208, 223, 254, 267, 302, 375, 386, 460, 499, 527, 528, 576, 677, 783, 817, 1019, 1054, 1154, 1435, 1455, 1488, 1629, 1712, 1746, 3085, 3306, 3425, 3457, 3543, 3571], "highest_polar_longitudinal_frequency_cm-1": 3604}, "ground_state": {"method": "r²SCAN+rVV10", "program": "dft", "energy_above_hull_meV_per_atom": 12, "magnetic_order": "antiferromagnetic"}, "notes_on_the_results": {"notes": ["The static permittivity is too unsure to count as a result. A vibration at Γ is imaginary, at 127i cm⁻¹, so in r²SCAN+rVV10 the crystal would distort, unless zero-point motion or heat holds it. The ions' response holds only at a minimum. Moving the atoms along the vibration at 127i cm⁻¹ would lower the space group to C2. From the electrons and the real vibrations alone, the static permittivity would be 263 along b, and from 3.91 to 7.23 in the plane of a and c, with a mean of 91.5. That leaves out a polar vibration that came out imaginary or at zero, so a real crystal's value may be far higher for a field along that vibration's dipole.", "The lowest optical vibration's kinetic energy is 62% H and 32% O, and the highest one's 92% H.", "By site, the lowest vibration's kinetic energy is 54% H4 and 21% O3.", "Where the gap without exact exchange is narrow or closed, as it is here, HSE06's electronic permittivity can be far off.", "The structure's symmetry forbids piezoelectricity.", "For comparison, the crystal was relaxed again and calculated wholly in PBEsol, with a U of 7 eV on Cu, without dispersion forces. Its volume there is 5.8% larger, and its space group is P-1. Its gap on the k-mesh is then 2.53 eV. That gives a mean electronic permittivity of 2.50 and a static one of 6.35, with the lowest vibration at 59 cm⁻¹. That relaxation, and any run in PBEsol with phonons or Berry phases, count in this record's times, but not in its values."]}, "run_times": {"this_property": ["r²SCAN+rVV10 finite-difference Γ-point phonons with their ground state (54 atoms, 60 k-points, spin-polarised): 38 min on 16 vCPUs (AMD EPYC).", "r²SCAN+rVV10 single point with Berry-phase polarisation, 82 runs (54 atoms, 120 k-points, spin-polarised): 18 s to 4.5 min each on 16 vCPUs, summing to 2.0 h.", "HSE06 single point (54 atoms, 3×3×3 k-mesh, spin-polarised): 65 s on 16 vCPUs (AMD EPYC).", "HSE06 DFPT permittivity and Born charges with their ground state (54 atoms, 3×3×3 k-mesh, further k-points of its own for the field's response, spin-polarised): 27 min on 32 vCPUs (Intel Xeon).", "PBEsol+U single point, 2 runs (54 atoms, 36 k-points, spin-polarised): 13 to 14 s each on 16 vCPUs (AMD EPYC).", "PBEsol+U search for the lowest filling of the orbitals (54 atoms, 8 k-points, spin-polarised, light settings): 1.7 min on 4 vCPUs (AMD EPYC).", "PBEsol+U relaxation, 3 runs (54 atoms, spin-polarised): from 24 s (36 k-points, 2 steps) to 74 s (36 k-points, 16 steps) on 16 vCPUs (AMD EPYC), summing to 2.3 min.", "PBEsol+U single point with band energies, 2 runs (54 atoms, 96 k-points, spin-polarised): 52 s (bands at 85 k-points) and 63 s (bands at 94 k-points) on 16 vCPUs (AMD EPYC).", "PBEsol+U DFPT Γ-point phonons, permittivity and Born charges with their ground state (54 atoms, 36 k-points, further k-points of its own for the field's response, spin-polarised): 5.2 min on 16 vCPUs (AMD EPYC).", "Together these used 59 vCPU-hours."]}}